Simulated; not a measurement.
{"material": "Cmcm VB(010) on Fm-3m Pd(100)", "family": "joints between two conductors", "design": {"substrate": "Pd", "film": "VB", "fit": 1}, "method": "One abrupt interface between two stoichiometric slabs in vacuum, at 0 K, with the film strained to the substrate. Indices are on the axes of each space group's standard setting. Each crystal was relaxed beforehand in r²SCAN+rVV10 in VASP. The learned potential PET-MAD ranked its faces and endings, and with D3 chose the arrangement, and but for magnetic metals and some other magnets set the film's thinning and inner displacements and each slab's far face, which DFT holds as they are. r²SCAN+rVV10 in our DFT code (PAW, 480 eV, dipole correction) relaxed up to 6 Å on each side of the interface, and the same atoms of each slab alone, for up to three pairs of endings. The values are those of the pair with the highest work of separation less the cost of its two cuts, which is the potential's less what the bare slabs gain in DFT.", "check_against_measurements": {"summary": "The works were compared with published values for 30 pairs. The 6 pairs of solid elements, whose values rest on estimated surface energies, were 0.27 J/m² off (root mean square), but the 24 of a metal on a carbide, nitride or boride, mostly measured as liquid drops and then raised by 28% (the median by which the solid metals' calculated surface energies exceed their liquids' measured surface tensions), were 1.3 J/m² too high on average, and their differences hardly beat predicting none (1.15 against 1.26 J/m²). The work functions of 41 faces, nearly all of elements, were 0.31 eV off, and 0.11 eV too low on average. Works between other compounds, and the distance, are unchecked. About a fifth of the library was added after this comparison: most of its magnets, ordered alloys and semimetals, every crystal of over 24 atoms, and those with Pr, Nd or a noble gas.", "properties": {"work of separation": {"bar": "missed, with an error in a change of 1.18 J/m², against a bar of 0.45 and 1.44 for predicting no change", "least_change_taken_as_resolved": "1.45 J/m²"}, "contact potential": {"bar": "missed, with an error in a change of 0.41 eV, against a bar of 0.30 and 0.82 for predicting no change", "least_change_taken_as_resolved": "0.45 eV"}}}, "warnings": ["Nothing tests how far the two crystals would react in time, or whether this interface could be grown. Other faces, endings or oxygen contents can give very different values."], "substrate": {"formula": "Pd", "space_group": "Fm-3m", "lattice_lengths_A": [3.897, 3.897, 3.897], "face": "(100)", "cells_in_the_ending": 1, "outer_planes_before_relaxing": "Pd, Pd at 1.9 Å", "bare_work_function_eV": 5.18}, "film": {"formula": "VB", "space_group": "Cmcm", "lattice_lengths_A": [3.031, 7.999, 2.955], "face": "(010)", "cells_in_the_ending": 1, "outer_planes_before_relaxing": "V, B at 0.7 Å, B at 1.7 Å, V at 2.4 Å", "on_the_relaxed_bare_face": "each element's outermost atom lies at a depth of 0.0 Å for V and 0.5 Å for B", "note": "The lattice lengths are the unstrained crystal's, and the bare levels the strained film's.", "bare_work_function_eV": 3.62}, "fit": "4 cells of VB(010) on 5 of Pd(100), with [100] along [01-3], in 38.0 Å² and 78 atoms; the film is strained by +4.3% and +1.7% in the plane and −0.7% along its normal", "values": {"work_of_separation_J_per_m2": 4.97, "shortest_distance_across_A": 2.29, "contact_potential_eV": -1.56}, "standard_errors": {}, "definitions": {"work_of_separation_J_per_m2": "The energy to part the interface into two relaxed slabs, with the film still strained.", "shortest_distance_across_A": "The shortest distance between an atom of the substrate and one of the film.", "contact_potential_eV": "The film's work function less the substrate's, on the bare faces that join."}, "search": ["the learned potential PET-MAD, with D3's dispersion, relaxed 32 placings of 2 pairs of endings, and has a work of separation of 4.90 J/m² for this one", "VB ends, before relaxing and in one cell of its face, in V, B at 0.7 Å, B at 1.7 Å, V at 2.4 Å"], "other_endings": ["in the same DFT with VB ending in B, V at 0.7 Å, V at 2.3 Å, B at 3.0 Å, which ranks 0.61 J/m² behind: contact potential +0.20 eV and work of separation 4.73 J/m², with a bare work function of 5.38 eV for VB and B–Pd nearest across (its joined cell's furthest atom, of B, moved 0.32 Å)"], "bonding": "shortest distance across 2.29 Å (B–Pd, the film's atom first); contacts within 1.17 times their covalent radii and 0.7 Å of both atoms' shortest: B–Pd 2.6 per nm² at 2.29 Å, V–Pd 31.6 per nm² at 2.33–2.92 Å", "structure": {"cell_A": [[2.756, 5.512, 0.0], [-5.512, 2.756, 0.0], [0.0, 0.0, 35.84]], "symbols": "Pd Pd Pd Pd Pd Pd Pd Pd Pd Pd Pd Pd Pd Pd Pd Pd Pd Pd Pd Pd Pd Pd Pd Pd Pd Pd Pd Pd Pd Pd V B B V V B B V V B B V V B B V V B B V V B B V V B B V V B B V V B B V V B B V V B B V V B B V", "substrate_atoms": 30, "positions_from_the_learned_potential_A": [[-1.38, 4.13, 7.01], [-2.75, 2.76, 8.93], [-1.38, 4.13, 10.86], [-2.75, 2.76, 12.77], [-1.41, 4.09, 14.74], [-2.74, 2.76, 17.06], [-1.38, 6.89, 7.01], [-2.75, 5.51, 8.93], [-1.38, 6.89, 10.86], [-2.75, 5.51, 12.8], [-1.34, 6.93, 14.75], [-2.68, 5.6, 16.65], [-4.13, 4.13, 7.01], [-5.51, 2.76, 8.93], [-4.13, 4.13, 10.86], [0.0, 0.01, 12.8], [-4.09, 4.1, 14.75], [-0.09, 0.07, 16.68], [1.38, 4.13, 7.01], [0.0, 2.76, 8.93], [1.38, 4.13, 10.86], [0.0, 2.75, 12.8], [1.38, 4.14, 14.7], [0.11, 2.69, 16.66], [-1.38, 1.38, 7.01], [0.0, 5.51, 8.93], [-1.38, 1.38, 10.86], [-0.0, 5.51, 12.8], [-1.42, 1.41, 14.75], [-0.07, 5.42, 16.66], [2.09, 5.51, 28.83], [-1.35, 2.06, 28.32], [0.02, 1.38, 27.29], [-0.66, 3.44, 26.65], [0.02, 1.38, 24.99], [0.71, 6.2, 24.35], [2.09, 5.51, 23.34], [-1.36, 2.06, 22.69], [2.1, 5.51, 21.04], [-1.35, 2.08, 20.36], [0.02, 1.38, 19.42], [-0.65, 3.48, 18.74], [0.71, 2.75, 28.83], [0.02, 4.82, 28.32], [1.4, 4.13, 27.29], [0.71, 6.2, 26.65], [1.4, 4.13, 24.99], [-0.67, 3.44, 24.35], [0.71, 2.75, 23.34], [0.02, 4.82, 22.7], [0.71, 2.75, 21.04], [0.03, 4.83, 20.39], [1.4, 4.13, 19.46], [0.76, 6.17, 18.74], [-0.66, 6.89, 28.83], [-4.11, 3.44, 28.32], [-2.73, 2.75, 27.29], [-3.42, 4.82, 26.65], [-2.73, 2.75, 24.99], [-2.04, 7.58, 24.35], [-0.67, 6.89, 23.34], [-4.11, 3.44, 22.69], [-0.66, 6.89, 21.03], [-4.12, 3.43, 20.36], [-2.73, 2.75, 19.37], [-3.46, 4.85, 18.74], [-2.04, 4.13, 28.83], [-2.73, 6.2, 28.32], [-1.35, 5.51, 27.29], [-2.04, 7.58, 26.65], [-1.36, 5.51, 24.99], [-3.42, 4.82, 24.35], [-2.04, 4.13, 23.34], [-2.73, 6.2, 22.7], [-2.05, 4.13, 21.03], [-2.74, 6.19, 20.39], [-1.35, 5.51, 19.43], [-2.05, 7.53, 18.74]], "relaxed_positions_A": [[-1.38, 4.13, 7.01], [-2.75, 2.76, 8.93], [-1.38, 4.13, 10.86], [-2.75, 2.76, 12.76], [-1.41, 4.09, 14.76], [-2.74, 2.76, 17.1], [-1.38, 6.89, 7.01], [-2.75, 5.51, 8.93], [-1.38, 6.89, 10.86], [-2.75, 5.52, 12.81], [-1.34, 6.93, 14.76], [-2.69, 5.59, 16.67], [-4.13, 4.13, 7.01], [-5.51, 2.76, 8.93], [-4.13, 4.13, 10.86], [-0.0, 0.0, 12.81], [-4.1, 4.1, 14.76], [-0.08, 0.06, 16.7], [1.38, 4.13, 7.01], [0.0, 2.76, 8.93], [1.38, 4.13, 10.86], [0.01, 2.75, 12.81], [1.38, 4.14, 14.75], [0.09, 2.69, 16.7], [-1.38, 1.38, 7.01], [0.0, 5.51, 8.93], [-1.38, 1.38, 10.86], [-0.0, 5.51, 12.81], [-1.41, 1.41, 14.76], [-0.06, 5.43, 16.68], [2.09, 5.51, 28.88], [-1.36, 2.06, 28.37], [0.02, 1.38, 27.34], [-0.67, 3.44, 26.69], [0.02, 1.38, 25.04], [0.71, 6.2, 24.4], [2.09, 5.51, 23.39], [-1.36, 2.07, 22.73], [2.09, 5.51, 21.07], [-1.35, 2.07, 20.39], [0.02, 1.38, 19.45], [-0.66, 3.48, 18.75], [0.71, 2.75, 28.88], [0.02, 4.82, 28.37], [1.4, 4.13, 27.34], [0.71, 6.2, 26.69], [1.4, 4.13, 25.04], [-0.67, 3.44, 24.4], [0.71, 2.75, 23.39], [0.02, 4.82, 22.73], [0.7, 2.75, 21.07], [0.03, 4.83, 20.43], [1.4, 4.13, 19.49], [0.75, 6.17, 18.75], [-0.67, 6.89, 28.88], [-4.11, 3.44, 28.37], [-2.73, 2.75, 27.34], [-3.42, 4.82, 26.69], [-2.74, 2.75, 25.04], [-2.05, 7.58, 24.4], [-0.67, 6.89, 23.39], [-4.11, 3.44, 22.73], [-0.66, 6.89, 21.06], [-4.12, 3.43, 20.39], [-2.74, 2.75, 19.39], [-3.46, 4.85, 18.75], [-2.04, 4.13, 28.88], [-2.73, 6.2, 28.37], [-1.36, 5.51, 27.34], [-2.04, 7.58, 26.69], [-1.36, 5.51, 25.04], [-3.42, 4.82, 24.4], [-2.05, 4.13, 23.39], [-2.73, 6.2, 22.73], [-2.05, 4.13, 21.06], [-2.74, 6.19, 20.43], [-1.36, 5.51, 19.46], [-2.05, 7.53, 18.75]], "largest_force_eV_per_A": 0.013}, "run_times": ["structure search with the learned potential PET-MAD and D3 (78 atoms): 99 s on 16 vCPUs (AMD EPYC).", "r²SCAN+rVV10 relaxation of a slab in our DFT code, 5 runs (30 to 78 atoms): 51 to 286 s each on 16 vCPUs (AMD EPYC).", "r²SCAN+rVV10 single point of a slab in our DFT code, 4 runs (30 to 78 atoms): 34 to 332 s each on 16 vCPUs (AMD EPYC, Intel Xeon).", "r²SCAN+rVV10 single point of a slab in our DFT code (48 atoms): 65 s on 16 vCPUs (AMD EPYC)."]}